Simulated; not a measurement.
{"formula": "NaSn2(PO4)3", "space_group": "R-3", "property": "Bader charges", "method": {"name": "r²SCAN, with Bader's analysis of the density", "program": "our DFT code", "known_error": "In our tests on over 100 crystals, our DFT code's and VASP's mean charges of an element differed by 0.01 e in the median, and by about 0.3 e at most, in perchlorates, where our DFT code's match a calculation with all the electrons."}, "notes": ["A Bader charge is not an oxidation state: in a salt it's usually smaller, and in an alloy it also counts how the atoms share the space.", "Our own script averages the atoms' charges, and gives any maximum of the density on a bond between two like atoms of a non-metal or metalloid to those atoms.", "The values leave out spin–orbit coupling.", "The remaining notes are on the crystal's structure and ground state.", "The gap in r²SCAN is typically 20 to 30% too narrow, by our tests."], "structure": {"cell": {"a": 8.577, "c": 22.447}, "sites": [["Na", "3a", 0, 0, 0], ["Na", "3b", 0, 0, 0.5], ["Sn", "6c", 0, 0, 0.1451], ["Sn", "6c", 0, 0, 0.3531], ["P", "18f", 0.0011, 0.2928, 0.7498], ["O", "18f", 0.0037, 0.8032, 0.1925], ["O", "18f", 0.0131, 0.1872, 0.0862], ["O", "18f", 0.0488, 0.2179, 0.6953], ["O", "18f", 0.0569, 0.2049, 0.4113]], "relaxed_in": "r²SCAN", "starting_structure": "a calculated one from the Materials Project"}, "values": {"mean_charges_e": {"Na": 0.92, "Sn": 2.79, "P": 3.92, "O": -1.52}, "mean_basin_volumes_Å3": {"Na": 9.9, "Sn": 9.4, "P": 2.7, "O": 16.6}}, "ground_state": {"method": "r²SCAN", "program": "our DFT code", "energy_above_hull_meV_per_atom": 0, "magnetic_order": "none"}, "run_times": {"this_property": ["Our DFT code, r²SCAN single point with Bader charges (36 atoms, 98 k-points): 25 s on 16 vCPUs (AMD EPYC)."]}}